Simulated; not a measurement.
{"formula": "Sr2Ag4Sn3Ge", "space_group": "P-4m2", "property": "optical response and colour of a metal", "method": {"name": "r²SCAN", "program": "dft", "known_error": "In our tests on 21 metals, its reflectance near 633 nm missed the measured one by 4 percentage points in the median, but by 19 to 28 in copper, TiN and AuAl₂, and in an earlier test by 38 in VN."}, "notes": ["The spectrum is that of independent particles, without local fields or spin–orbit coupling. The free electrons' damping isn't calculated, but taken as 0.1 eV. The transitions between bands are smeared by 0.1 eV, and their lifetimes, which would smooth peaks and dips, are left out.", "A reflectance is a flat surface's at normal incidence, and the colour is that of its mirror reflection in daylight. They and ε are means over polarisations. The film is free-standing and has that mean ε, and the sunlight is AM1.5G. The sphere is far smaller than the wavelength, and a value for a range is a mean over photon energy. The dip is the lowest clear local minimum from 390 to 750 nm, and its place is only rough.", "r²SCAN puts the filled d bands of Ag too high, so any transitions from them begin too low, in a true metal by some tenths of an eV.", "The lowest plasmon is taken as the first energy at which ε₁ rises through zero with an ε₂ under 2, or under 5 if that zero is sharp. The strongest peak of energy loss can lie far higher. Over 8 eV ε₁ often grazes zero, so the plasmon can be many eV wide, and another zero could have counted. Its energy hasn't been tested against measurement."], "values": {"unscreened_plasma_energy_of_free_electrons_eV": 5.08, "least_unscreened_plasma_energy_over_polarisations_eV": 4.37, "polarisation_of_plasmon_and_onset": "across c", "lowest_plasmon_eV": 11.71, "interband_onset_eV": null, "reflectance_percent": {"450 nm": 37, "550 nm": 45, "633 nm": 65, "650 nm": 67}, "permittivity_at_633_nm": {"ε1": -7.4, "ε2": 6.9}, "dip_in_reflectance": {"wavelength_nm": 490, "reflectance_percent": 33}, "interband_ε2": {"0.5 eV": 67, "0.75 eV": 44, "1 eV": 28, "1.25 eV": 18, "1.5 eV": 10, "2 eV": 6.2, "3 eV": 10, "5 eV": 5.3}, "plasmonic_quality_−ε1/ε2_at_633_nm": 1.1, "colour_CIELAB": {"L*": 75, "a*": 14, "b*": 14, "C*": 20}, "sunlight_absorbed_by_an_opaque_piece_percent": 35, "daylight_through_a_10_nm_film_percent": 54, "width_of_hyperbolic_range_eV": 0.0, "absorption_of_a_small_sphere_in_water_um2_per_um3": {"400 to 700 nm": 28, "700 to 1350 nm": 5.0}, "mean_interband_ε2_from_800_to_2500_nm": 30}, "structure": {"cell": {"a": 4.632, "c": 11.511}, "sites": [["Sr", "2g", 0, 0.5, 0.251], ["Ag", "1a", 0, 0, 0], ["Ag", "1b", 0.5, 0.5, 0], ["Ag", "2g", 0, 0.5, 0.6309], ["Sn", "1c", 0.5, 0.5, 0.5], ["Sn", "2g", 0, 0.5, 0.8663], ["Ge", "1d", 0, 0, 0.5]], "relaxed_in": "r²SCAN", "starting_structure": "a calculated one from the Alexandria database"}, "ground_state": {"method": "r²SCAN", "program": "dft", "energy_above_hull_meV_per_atom": 55, "magnetic_order": "none"}, "notes_on_the_results": {"notes": ["The free electrons' plasma energy is 5.08 eV (5.4 across c and 4.4 along c). The plasmon is given for light polarised across c, where the crystal conducts best. That polarisation's ε₁ first rises through zero at 2.48 eV, but with an ε₂ of 5.8 that is too damped to count as a plasmon. The lowest zero that is sharp, or has little loss, is the plasmon at 11.71 eV.", "Up to 8 eV, the mean ε₂ of the transitions between bands has a local peak of 10 at 3.0 eV. For light polarised across c, the ε₂ of the transitions between bands is already over 1 at 0.3 eV, the lowest energy that is looked at, so no onset is given. A clear window, in which it stays under 1 just above the plasmon, is looked for only where the plasmon lies under 5 eV.", "At 633 nm, by axis, ε is −8.4 + 6.8i across c and −5.5 + 7.1i along c. Depending on the polarisation, it reflects 69% across c and 58% along c, a contrast of 10 points by the unrounded values.", "Between 0.5 and 5 eV, a small sphere of it in water absorbs with its most prominent peak at 2.20 eV, where its cross-section for each volume is 41 μm² per μm³ and ε is −4.1 + 5.5i for the polarisation that absorbs most. By 5 eV that cross-section has risen further, to 96. The sphere's plasmon needs ε₁ near −3.5 and a small ε₂.", "From 2.96 eV to 3.56 eV, ε₁ is negative for one polarisation and positive for another, and that is the widest of several such stretches. But to count as hyperbolic it has to be larger in size than ε₂ in both, and no such range is 0.05 eV wide. Within that stretch it comes nearest at 3.16 eV, where ε is −1.2 + 9.6i across c and 1.9 + 9.7i along c."]}, "run_times": {"this_property": ["r²SCAN single point with independent-particle optics (10 atoms, 256 k-points, 128-point k-mesh for the optics, 157 bands, k·p interpolation between the k-points): 2.4 min on 4 vCPUs (AMD EPYC)."]}}